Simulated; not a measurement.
{"step": "AlI3* → AlI2* + I*", "covered_by": "F*, 21 in the cell, or 15.0 a nm²", "face": "Al₃Ti(110)", "about": "Part of a network of reactions for the thermal atomic layer deposition of Al3Ti on itself. The slab was cut from the crystal at rev-vdW-DF2's lattice (a = 3.833, c = 8.610 Å), and is 8.1 Å thick, with its lowest 57% of atoms held and Al outermost. In rev-vdW-DF2 it had the lowest surface energy of 23 endings of 9 low-index faces that aren't polar, each in its smallest cell, at chemical potentials midway between those of the film's equilibria with its two neighbouring solids. In rev-vdW-DF2's tests of this slab with Cl, CO and an adatom, a finer k-mesh than the energies' moved an energy of adsorption by up to 0.03 eV (1.9%), a wider cell (where the site was the same) by 0.007 eV (0.5%), and more held layers by 0.07 eV (4.5%), where the percentages are of those energies' mean size.", "method": "Plane-wave PAW DFT in our DFT code. rev-vdW-DF2 made the structures and vibrations, from starts that learned potentials proposed, and r²SCAN+rVV10, optB88-vdW and RPBE are single points on those structures. optB88-vdW is close kin to rev-vdW-DF2, so their agreement shows little. RPBE has no dispersion, so it binds large fragments too weakly, to the slab and to each other. A star marks what is adsorbed. Energies are electronic, with no zero-point energy unless they say so. PET-MAD ran with D3 dispersion. The slab is Al66Ti18, with its lowest 48 atoms held, in a cell of 1.40 nm² by 27.5 Å, with a dipole correction. Its k-mesh is 2×2 shifted for structures and 3×3 shifted for energies, which are extrapolated from a Gaussian smearing of 0.2 eV. Each energy had a search for lower electronic states. rev-vdW-DF2's also tested for a magnet, and the other methods have spin only where it found one. In a bond or a structure the slab's atoms are marked (s) and the layer's (l), and z is from the slab's highest atom under the layer alone. Atoms count as bonded within 1.22 times the sum of their covalent radii plus 0.1 Å, and hollows of different stacking aren't told apart. Wavenumbers are with the slab held still, so by the reduced mass the stretch of a bond to one of its atoms is too low, by up to about half where that atom is much the lighter. The layer is held still too, so the stretch of a heavy atom's bond to one of its light atoms can be several times too low. The layer's copies are spectators, and whatever the equation names is added to them. Every structure has that same count, which stay whole on the slab but are arranged anew, and its energy is taken against the layer alone, as its own search arranged it, which needn't be the lowest way. What is added can squeeze the spectators into the rest of a small cell, which can cost more than on a wide face at this coverage. Only a metal atom that is added, bare or in a complex, may bond to spectators, and not if one of its ligands is their like. Any other bond to one counts as another species, and so as another step. Whether such a layer would form, or last at a process's temperature, isn't tested here. Each reactant and product is at its lowest found, in a cell of its own with the whole layer. But AlI3* was sought by landing the free molecule, so a lower form may lie behind a barrier. A path may pass through such a form, and the values still count from the given one.", "the_layer_alone_in_rev-vdW-DF2": {"copies_by_their_bonds": {"F to 2 Al": 16, "F to 1 Al and 1 Ti": 4, "F to 2 Al and 1 Ti": 1}, "it_rebuilds_the_face": "It moves atoms of the slab by up to about 1.3 Å."}, "search": "The learned potential PET-MAD began 18 scans and 40 guesses with the bonds half made, tried tops in 64 further arrangements of the spectators, and refined the lowest. DFT tried 2 of its lowest paths, and a lower one may exist. Moves between sites, of the spectators too, are taken to be faster than the step.", "known_errors": ["Against 15 barriers of small molecules on Ru, Rh, Ir and NiAl, derived from measurements (three are those of functionals that match molecular beams, one of them RPBE), the mean absolute error was 0.41 eV (46% of the mean size) in rev-vdW-DF2, 0.50 (55%) in r²SCAN+rVV10, 0.35 (39%) in optB88-vdW and 0.16 (18%) in RPBE. On average rev-vdW-DF2 put the 7 from the gas 0.56 eV (77%) too low, the 5 splittings on the surface 0.29 eV (31%) too low and the 3 recombinations 0.28 eV (22%) too high. In rev-vdW-DF2, 29 differences between them of over 0.2 eV (0.87 on average) were 58% off, and 86% had the right sign. So rev-vdW-DF2 missed our pass mark (0.2 eV and 25%, with differences under 50% off and 85% right in sign). RPBE met it. Trends between faces are barely tested. No measured case had a halogen, a precursor or a large ligand, or was on Mo or a silicide.", "In all 26 whole reactions that were checked against tabulated enthalpies (of metal halides, carbonyls and RuO₄), all four methods put the way from the gaseous precursor to the film too far uphill, by a mean 1.6 to 1.9 eV a molecule (47% to 57% of the mean size). Their spread doesn't show this error, and how it's shared among the steps is unknown.", "That check is of clean faces. Among spectators only two values were checked, water's binding among O on Ru and CO's barrier to burning among O on Rh (with 0.44 of a layer, against the measured 0.5), and the mean absolute error was 0.18 eV (20% of the mean size) in rev-vdW-DF2, 0.33 (37%) in r²SCAN+rVV10, 0.18 (21%) in optB88-vdW and 0.27 (30%) in RPBE. These are too few for a pass.", "A lower arrangement may exist. A fragment that is no step's reactant has seldom had such a start.", "Of 161 random states and tops on covered faces, a search twice as long from another seed found one lower by over 0.1 eV for 29 (18%), by 1.12 eV at most, and only a higher one for 25. It found one for 1 of the 2 that had none.", "In 14 random cases with no spin in the narrower cells, VASP's r²SCAN+rVV10 gave the saddles' heights over their two ends within 0.008 eV of this program's on average (1.0% of their mean size), and 0.04 eV at worst."], "outcome": "On the lowest proposed path DFT couldn't converge this step's saddle, so the barrier is only an estimate, which may be too high or too low. The top is no stationary point: DFT relaxed it with its reacting coordinates held where PET-MAD's path was highest, and with springs on any other bond within the adsorbate that was about to part. ", "top_above_the_reactants_eV": {"clean": {"rev-vdW-DF2": 0.01, "r²SCAN+rVV10": 0.0, "optB88-vdW": 0.0, "RPBE": 0.0}}, "top_above_the_free_molecule_eV": {"clean": {"rev-vdW-DF2": -2.43, "r²SCAN+rVV10": -2.47, "optB88-vdW": -2.37, "RPBE": -1.35}}, "in_rev-vdW-DF2": {"apart": {"AlI3*": "no bond to the slab; Al to a spectator's F"}, "at_the_top": {"bonds_to_the_slab_Å": {"I3–Al(s)": [2.84, 3.07]}, "own_bonds_Å": {"Al1–I2": 2.44, "Al1–I4": 2.44}, "bader_charge_e": 0.28, "bader_charges_e": {"Al1": 2.19, "I2": -0.63, "I3": -0.63, "I4": -0.65}, "work_function_eV": {"the_layer_alone": 4.83, "with_it": 4.26}, "wavenumbers_cm-1": "21i 10 17 48 50 56 59 86 110 145 443 486", "to_the_nearest_spectators_Å": ["Al1–F(l) 1.73", "Al1–F(l) 2.95", "I3–F(l) 3.27"], "structure_Å": "Al1 0.00 0.00 3.19; I2 2.17 -1.06 3.49; I3 -1.72 -3.46 1.77; I4 -1.01 1.67 4.66; Al(s) -3.24 -2.54 -0.72; Al(s) -0.60 -2.62 -0.69; F(l) -0.96 -0.22 1.77; F(l) 0.63 1.24 0.59; F(l) 0.90 -2.01 0.47"}}, "notes": ["AlI3* is bound differently on the clean face (Al to 4 Al and 1 Ti; I to 1 Al (×3)), so the two faces' values are of unlike states.", "The two faces' tops are bound in unlike ways, so their difference includes a change of path."], "doubts": ["The barrier to getting through the layer from the gas has no estimate here, and may be what limits this step.", "Some of these results are doubtful; see the notes after them."], "notes_on_the_results": {"doubts": ["AlI3*, with the layer, moves an atom of the slab by about 1.69 Å, so it doesn't simply lie on the face as that was cut.", "On PET-MAD 20 of 112 starts of AlI3* broke up, so it may split where it reaches the slab, as most of those starts put it in a ready hole in the layer. Its state is only the lowest that stayed whole.", "In rev-vdW-DF2 1 of 4 starts of AlI3* on the clean face didn't stay as they were. The lowest of those became AlI2* + I*, 0.07 eV below the given state, which may be short-lived.", "On PET-MAD 12 of 112 starts of AlI3* on the clean face broke up, so it may split as it lands. Its state is only the lowest that stayed whole.", "The top, with the layer, moves an atom of the slab by about 1.54 Å, so it doesn't simply lie on the face as that was cut."]}, "run_times": ["a search for a fragment's layers with the learned potential PET-MAD (114 atoms): 4,804 s on 16 vCPUs (AMD EPYC).", "anneals by molecular dynamics, and relaxations with a learned potential, and not DFT (105 atoms): 137 s on one shared H100.", "relaxations with a learned potential, and not DFT (105 atoms): 3 s on one shared H100.", "rev-vdW-DF2 relaxation of a slab in our DFT code, 5 runs (105 atoms): 86 to 242 s each on 16 vCPUs (AMD EPYC, Intel Xeon).", "rev-vdW-DF2 single point on a slab in our DFT code, with a search for lower electronic states, 4 runs (105 to 109 atoms): 20 to 433 s each on 16 vCPUs (AMD EPYC, Intel Xeon).", "a search for a fragment's poses with the learned potential PET-MAD (88 atoms): 531 s on 16 vCPUs (AMD EPYC).", "a search for a step's saddles with the learned potential PET-MAD, 2 runs (88 to 109 atoms): 859 to 1,476 s each on 16 vCPUs (AMD EPYC, Intel Xeon).", "a search for a fragment's poses among spectators with the learned potential PET-MAD (109 atoms): 1,073 s on 16 vCPUs (AMD EPYC).", "rev-vdW-DF2 search for a saddle and its ends in our DFT code, with the learned potential PET-MAD choosing the steps (109 atoms): 2,774 s on 16 vCPUs (AMD EPYC).", "r²SCAN+rVV10 single point on a slab in our DFT code, with a search for lower electronic states, 2 runs (105 to 109 atoms): 124 to 459 s each on 16 vCPUs (AMD EPYC, Intel Xeon).", "optB88-vdW single point on a slab in our DFT code, with a search for lower electronic states, 2 runs (105 to 109 atoms): 43 to 94 s each on 16 vCPUs (AMD EPYC, Intel Xeon).", "RPBE single point on a slab in our DFT code, with a search for lower electronic states, 2 runs (105 to 109 atoms): 46 to 61 s each on 16 vCPUs (AMD EPYC, Intel Xeon).", "rev-vdW-DF2 force constants of an adsorbate by finite differences in our DFT code (109 atoms): 322 s on 16 vCPUs (AMD EPYC)."]}